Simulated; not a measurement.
{"formula": "Ir5Al6", "space_group": "Immm", "property": "relaxed structure and formation energy", "method": {"name": "r²SCAN", "program": "our DFT code", "known_error": "On alloys and other crystals with few anions or none in our tests, it missed measured formation enthalpies by 0.05 eV per atom and volumes by 1.5% on average. Its competing phases and elements may have used one too. Put on one zero, their energies agreed within 0.13 meV per atom in nine of ten, but about one magnetic run in fifty ended in another state."}, "notes": ["A learned potential took the relaxation's first steps, and DFT finished it. No distortion of lower symmetry was looked for, except any that an order of spins or orbitals brings, so the crystal may be unstable against one.", "The values with spin–orbit coupling rest on a further run, with no atom moved. All the others leave it out. In our tests on six compounds, our DFT code and VASP differed by 0.01 eV per atom on average in the coupling's effect on the formation energy.", "The hull is built from a list of measured and predicted phases of these elements, in the same method. Most of those were relaxed by a learned potential and then loosely by DFT, which in a few left the potential's cell as it was.", "In our tests the cohesive energies of 22 transition metals missed by 0.4 eV per atom on average, and a compound carries its elements' errors in proportion.", "The states at the Fermi level are averaged over about 0.1 eV.", "A label such as Ir1 counts that element's sites, in the structure's order.", "The formation energy is relative to fcc Ir and fcc Al.", "Our list of phases has no other structure of this formula, so none was compared."], "values": {"formation_energy_eV_per_atom": -0.987, "energy_above_hull_meV_per_atom": 8, "cohesive_energy_eV_per_atom": 6.18, "band_gap_eV": 0.0, "states_at_fermi_level_per_eV_per_atom": 0.23, "unenhanced_sommerfeld_coefficient_mJ_per_K2_per_mol_of_atoms": 0.55, "density_g_per_cm3": 11.88, "volume_Å3_per_atom": 14.27, "magnetic_order": "none", "formation_energy_with_spin_orbit_eV_per_atom": -0.961, "band_gap_with_spin_orbit_eV": 0.0, "states_at_fermi_level_with_spin_orbit_per_eV_per_atom": 0.24, "dimensions_of_bonding": 3, "is_polar": false, "nearest_neighbours_Å": {"Ir–Al": 2.54}, "neighbours": {"Ir1": "8 Al (4 at 2.56 and 4 at 2.64 Å) and 4 Ir at 2.95 Å [distorted cuboctahedron]", "Ir2": "8 Al (4 at 2.54, 2 at 2.55 and 2 at 2.61 Å) and 4 Ir (2 at 2.92 and 2 at 3.00 Å) [distorted anticuboctahedron]", "Ir3": "8 Al (2 at 2.59, 4 at 2.60 and 2 at 2.63 Å) and 6 Ir (2 at 2.92, 2 at 2.95 and 2 at 3.00 Å)", "Al1": "6 Ir (2 at 2.55, 2 at 2.59 and 2 at 2.64 Å) and 5 Al (1 at 2.70 and 4 at 2.95 Å)", "Al2": "7 Ir at 2.54 to 2.63 Å and 6 Al at 2.81 to 3.07 Å"}, "lowest_mixture_of_other_formulas": [{"formula": "IrAl", "space_group": "Pm-3m", "share_of_atoms": 0.727, "formation_energy_eV_per_atom": -1.037, "structure_is_from": "the Materials Project"}, {"formula": "IrAl2", "space_group": "Cmcm", "share_of_atoms": 0.273, "formation_energy_eV_per_atom": -0.881, "structure_is_by_analogy": true}], "energy_above_that_mixture_meV_per_atom": 8}, "structure": {"cell": {"a": 4.232, "b": 5.846, "c": 12.687}, "sites": [["Ir", "2a", 0, 0, 0], ["Ir", "4i", 0, 0, 0.3295], ["Ir", "4j", 0.5, 0, 0.162], ["Al", "4h", 0, 0.2313, 0.5], ["Al", "8l", 0, 0.2595, 0.1624]], "relaxed_in": "r²SCAN", "before_relaxation": {"source": "a calculated one from the Alexandria database", "space_group": "Immm", "cell": {"a": 4.268, "b": 5.874, "c": 12.797}, "sites": [["Ir", "2a", 0, 0, 0], ["Ir", "4i", 0, 0, 0.3292], ["Ir", "4j", 0.5, 0, 0.1619], ["Al", "4h", 0, 0.2309, 0.5], ["Al", "8l", 0, 0.2599, 0.162]]}}, "notes_on_the_results": {"notes": ["The relaxed crystal is itself among the listed phases, one from Alexandria.", "No lower state came from starting with parallel spins."]}, "run_times": {"relaxation_and_ground_state": ["The learned potential PET-MAD, first guess at the structure, which DFT may not use (11 atoms): 12 s on 4 vCPUs (AMD EPYC).", "Our DFT code, r²SCAN single point, 5 runs (11 atoms): from 8 s (64 k-points, spin-polarised) to 15 s (192 k-points, spin-polarised, light settings) on 4 vCPUs (AMD EPYC), summing to 59 s.", "Our DFT code, r²SCAN relaxation, 2 runs (11 atoms): 8 s (243 k-points, 6 steps) and 9 s (560 k-points, 4 steps) on 16 vCPUs (AMD EPYC).", "Our DFT code, r²SCAN single point with band energies (11 atoms, 320 k-points, bands at 235 k-points): 13 s on 16 vCPUs (AMD EPYC).", "Our DFT code, r²SCAN single point with density of states (11 atoms, 135 k-points, 1,080-point k-mesh for the density of states): 6 s on 16 vCPUs (AMD EPYC).", "Our DFT code, r²SCAN+SOC single point with density of states (11 atoms, 135 k-points, 1,080-point k-mesh for the density of states): 19 s on 16 vCPUs (AMD EPYC).", "Together these used 19 vCPU-minutes."]}}